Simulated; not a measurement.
{"formula": "Sr2SnN", "space_group": "Cmcm", "property": "relaxed structure and formation energy", "method": {"name": "r²SCAN+rVV10", "program": "dft"}, "notes": ["A learned potential took the relaxation's first steps, and DFT finished it. No distortion of lower symmetry was looked for, except any that an order of spins or orbitals brings, so the crystal may be unstable against one.", "The values with spin–orbit coupling rest on a further run, with no atom moved. All the others leave it out.", "The hull is built from a list of measured and predicted phases of these elements, in the same method. Most of those were relaxed by a learned potential and then loosely by DFT, which in a few left the potential's cell as it was.", "The states at the Fermi level are averaged over about 0.1 eV.", "A label such as Sr1 counts that element's sites, in the structure's order.", "The formation energy is relative to fcc Sr (ferromagnetic in r²SCAN+rVV10, unlike the real metal; the moments lower that metal by about 8 meV per Sr atom), grey Sn and N₂ molecules.", "Our list of phases has no other structure of this formula, so none was compared."], "structure": {"cell": {"a": 3.736, "b": 20.797, "c": 5.19}, "sites": [["Sr", "4c", 0, 0.1142, 0.25], ["Sr", "4c", 0, 0.2834, 0.25], ["Sn", "4c", 0, 0.4602, 0.25], ["N", "4c", 0, 0.6967, 0.25]], "relaxed_in": "r²SCAN+rVV10", "before_relaxation": {"source": "a calculated one from the Alexandria database", "space_group": "Cmcm", "cell": {"a": 3.769, "b": 21.042, "c": 5.271}, "sites": [["Sr", "4c", 0, 0.1149, 0.25], ["Sr", "4c", 0, 0.2831, 0.25], ["Sn", "4c", 0, 0.4604, 0.25], ["N", "4c", 0, 0.6971, 0.25]]}}, "values": {"formation_energy_eV_per_atom": -0.742, "energy_above_hull_meV_per_atom": 78, "cohesive_energy_eV_per_atom": 3.78, "band_gap_eV": 0.0, "states_at_fermi_level_per_eV_per_atom": 0.24, "unenhanced_sommerfeld_coefficient_mJ_per_K2_per_mol_of_atoms": 0.56, "density_g_per_cm3": 5.07, "volume_Å3_per_atom": 25.2, "magnetic_order": "none", "formation_energy_with_spin_orbit_eV_per_atom": -0.744, "band_gap_with_spin_orbit_eV": 0.0, "states_at_fermi_level_with_spin_orbit_per_eV_per_atom": 0.24, "dimensions_of_bonding": 3, "is_polar": false, "nearest_neighbours_Å": {"Sr–N": 2.54, "Sn–Sn": 3.08}, "neighbours": {"Sr1": "2 N at 2.54 Å (95° apart), 1 Sr at 3.52 Å and 6 Sn (4 at 3.55 and 2 at 3.71 Å)", "Sr2": "4 N (2 at 2.60 and 2 at 2.63 Å), 5 Sr (4 at 3.49 and 1 at 3.52 Å) and 1 Sn at 3.68 Å", "Sn": "2 Sn at 3.08 Å (115° apart) and 7 Sr (4 at 3.55, 1 at 3.68 and 2 at 3.71 Å)", "N": "6 Sr (2 at 2.54, 2 at 2.60 and 2 at 2.63 Å) [NSr₆ octahedron, angles 84 to 96°]"}, "lowest_mixture_of_other_formulas": [{"formula": "Sr7Sn3N2", "space_group": "Pmna", "share_of_atoms": 0.5, "formation_energy_eV_per_atom": -0.853, "structure_is_from": "OQMD"}, {"formula": "Sr2SnN2", "space_group": "P4_2/mbc", "share_of_atoms": 0.417, "formation_energy_eV_per_atom": -0.78, "structure_is_by_analogy": true}, {"formula": "SrSn", "space_group": "Cmcm", "share_of_atoms": 0.083, "formation_energy_eV_per_atom": -0.819, "structure_is_from": "the Materials Project"}], "energy_above_that_mixture_meV_per_atom": 78}, "notes_on_the_results": {"notes": ["Through its 2 N, Sr1 shares an edge with 1 Sr, and corners with 8 Sr (Sr–N–Sr 95 to 179°). Through its 4 N, Sr2 shares edges with 5 Sr, and corners with 10 Sr (Sr–N–Sr 92 to 179°). That count leaves out Sn.", "No moments survive from a start with parallel spins."], "on_the_method": {"known_error": "On compounds with a large volume per atom in our tests, it missed measured formation enthalpies by 0.06 eV per atom and volumes by 1.7% on average. Its competing phases and elements may have used any of our builds. Put on one zero, their energies agreed within 0.13 meV per atom in nine of ten, but about one magnetic run in fifty ended in another state."}}, "run_times": {"relaxation_and_ground_state": ["The learned potential PET-MAD, first guess at the structure, which DFT may not use (8 atoms): 20 s on 4 vCPUs (Intel Xeon).", "r²SCAN+rVV10 single point, 3 runs (8 atoms): from 8 s (160 k-points, light settings) to 12 s (160 k-points, spin-polarised, light settings) on 4 vCPUs (AMD EPYC), summing to 30 s.", "r²SCAN+rVV10 single point (8 atoms, 450 k-points): 14 s on 16 vCPUs (Intel Xeon).", "r²SCAN+rVV10 relaxation, 2 runs (8 atoms, 5 steps): 7 s (200 k-points) and 19 s (450 k-points) on 16 vCPUs.", "r²SCAN+rVV10 single point with band energies (8 atoms, 288 k-points, bands at 220 k-points): 7 s on 16 vCPUs (AMD EPYC).", "r²SCAN+rVV10 single point with density of states (8 atoms, 120 k-points, 960-point k-mesh for the density of states): 13 s on 16 vCPUs (Intel Xeon).", "r²SCAN+rVV10+SOC single point with density of states (8 atoms, 120 k-points, 960-point k-mesh for the density of states): 19 s on 16 vCPUs (AMD EPYC).", "Together these used 24 vCPU-minutes."]}}